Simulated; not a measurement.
{"formula": "RhZnIn", "space_group": "Cmcm", "property": "electric field gradients and quadrupole couplings", "method": {"name": "r²SCAN", "program": "dft", "known_error": "In our tests on 74 crystals, 83 quadrupole couplings of various elements lay typically 10% from the measured ones, and within 25% four times in five, though small ones can be far off."}, "notes": ["The gradients are for atoms at rest. Vzz is the tensor's principal value of largest size. A coupling is the size of eQVzz/h, for the isotope's tabulated quadrupole moment Q (Stone, IAEA, INDC(NDS)-0833, 2021).", "Spin–orbit coupling is left out, which can move the gradients at and beside In. In our tests it moved some heavy elements' by next to nothing, and Bi's in Bi₂Se₃ by over half."], "caution": "Some of these results are doubtful; see the notes after them.", "values": {"sites": {"Rh": {"Vzz_1e21_V_per_m2": -3.95, "asymmetry": 0.91}, "Zn": {"Vzz_1e21_V_per_m2": 10.4, "asymmetry": 0.31, "isotope": "67Zn", "quadrupole_coupling_size_MHz": 30.6, "highest_NQR_line_MHz": 9.0}, "In": {"Vzz_1e21_V_per_m2": 11.0, "asymmetry": 0.18, "Vzz_axis": "along a", "isotope": "115In", "quadrupole_coupling_size_MHz": 206, "highest_NQR_line_MHz": 34.3}}}, "structure": {"cell": {"a": 4.062, "b": 9.603, "c": 5.119}, "sites": [["Rh", "4c", 0, 0.4103, 0.25], ["Zn", "4a", 0, 0, 0], ["In", "4c", 0, 0.7048, 0.25]], "relaxed_in": "r²SCAN", "starting_structure": "a calculated one from the Alexandria database"}, "ground_state": {"method": "r²SCAN", "program": "dft", "energy_above_hull_meV_per_atom": 39, "magnetic_order": "none"}, "notes_on_the_results": {"notes": ["By Löwdin's projections, In's p orbital along the axis of Vzz holds 0.67 electrons, and the two across it 0.84 each on average. These counts move charge from anions to cations, so they compare only between sites with like neighbours, and to about 0.03 electron. In our tests an imbalance of under 0.2 electron followed the gradient poorly.", "At Rh and Zn, a coarser mesh of k-points may change the gradient by up to a quarter, or by 0.04 × 10²¹ V/m² where it is small.", "Where the asymmetry is near 1, Vzz's sign and axis say little."]}, "run_times": {"this_property": ["r²SCAN single point with electric field gradients (6 atoms, 3,960 k-points): 15 s on 16 vCPUs (AMD EPYC).", "r²SCAN single point with electric field gradients (6 atoms, 1,920 k-points): 28 s on 4 vCPUs (AMD EPYC).", "r²SCAN single point (6 atoms, 960 k-points): 27 s on 4 vCPUs (AMD EPYC).", "Together these used 7.7 vCPU-minutes."]}}